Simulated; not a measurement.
{"formula": "ZrNb2Rh5", "space_group": "Pbam", "property": "relaxed structure and formation energy", "method": {"name": "r²SCAN", "program": "dft", "known_error": "On alloys and other crystals with few anions or none in our tests, it missed measured formation enthalpies by 0.05 eV per atom and volumes by 1.5% on average. Its competing phases and elements may have used any of our builds. Put on one zero, their energies agreed within 0.13 meV per atom in nine of ten, but about one magnetic run in fifty ended in another state."}, "notes": ["A learned potential took the relaxation's first steps, and DFT finished it. No distortion of lower symmetry was looked for, except any that an order of spins or orbitals brings, so the crystal may be unstable against one.", "The hull is built from a list of measured and predicted phases of these elements, in the same method. Most of those were relaxed by a learned potential and then loosely by DFT, which in a few left the potential's cell as it was.", "In our tests the cohesive energies of 22 transition metals missed by 0.4 eV per atom on average, and a compound carries its elements' errors in proportion.", "The states at the Fermi level are averaged over about 0.1 eV.", "A label such as Rh1 counts that element's sites, in the structure's order.", "The formation energy is relative to ω-Zr (lower in r²SCAN than its usual form), bcc Nb and fcc Rh.", "Our list of phases has no other structure of this formula, so none was compared."], "values": {"formation_energy_eV_per_atom": -0.554, "energy_above_hull_meV_per_atom": 86, "cohesive_energy_eV_per_atom": 6.27, "band_gap_eV": 0.0, "states_at_fermi_level_per_eV_per_atom": 0.7, "unenhanced_sommerfeld_coefficient_mJ_per_K2_per_mol_of_atoms": 1.65, "density_g_per_cm3": 10.45, "volume_Å3_per_atom": 15.72, "magnetic_order": "none", "dimensions_of_bonding": 3, "is_polar": false, "nearest_neighbours_Å": {"Nb–Rh": 2.6, "Zr–Rh": 2.7}, "neighbours": {"Zr": "8 Rh (4 at 2.70 and 4 at 2.79 Å) and 4 Nb at 3.15 Å [cuboctahedron]", "Nb": "10 Rh at 2.60 to 3.02 Å and 2 Zr at 3.15 Å [cuboctahedron]", "Rh1": "4 Nb at 2.78 Å, 2 Zr at 2.79 Å and 6 Rh (2 at 2.81 and 4 at 2.88 Å) [cuboctahedron]", "Rh2": "4 Nb (2 at 2.66 and 2 at 2.78 Å), 1 Zr at 2.79 Å and 7 Rh at 2.79 to 2.90 Å [cuboctahedron]", "Rh3": "4 Nb (2 at 2.60 to 2.63 and 2 at 3.00 to 3.02 Å), 2 Zr at 2.70 Å and 6 Rh (2 at 2.82, 2 at 2.88 and 2 at 2.90 Å) [cuboctahedron]"}, "shortest_distances_of_other_pairs_Å": {"Nb–Nb": 3.63}, "lowest_mixture_of_other_formulas": [{"formula": "Zr2NbRh5", "space_group": "Pbam", "share_of_atoms": 0.5, "formation_energy_eV_per_atom": -0.763, "structure_is_by_analogy": true}, {"formula": "NbRh3", "space_group": "P6_3/mmc", "share_of_atoms": 0.25, "formation_energy_eV_per_atom": -0.582, "structure_is_from": "the Materials Project"}, {"formula": "NbRh", "space_group": "P4/mmm", "share_of_atoms": 0.25, "formation_energy_eV_per_atom": -0.452, "structure_is_from": "the Materials Project"}], "energy_above_that_mixture_meV_per_atom": 86}, "structure": {"cell": {"a": 5.587, "b": 11.143, "c": 4.04}, "sites": [["Zr", "2a", 0, 0, 0], ["Nb", "4h", 0.1807, 0.354, 0.5], ["Rh", "2c", 0, 0.5, 0], ["Rh", "4g", 0.0474, 0.7508, 0], ["Rh", "4h", 0.2182, 0.1184, 0.5]], "relaxed_in": "r²SCAN", "before_relaxation": {"source": "a calculated one from the Alexandria database", "space_group": "Pbam", "cell": {"a": 5.625, "b": 11.19, "c": 4.093}, "sites": [["Zr", "2a", 0, 0, 0], ["Nb", "4h", 0.1834, 0.3548, 0.5], ["Rh", "2c", 0, 0.5, 0], ["Rh", "4g", 0.0473, 0.7508, 0], ["Rh", "4h", 0.2183, 0.1174, 0.5]]}}, "notes_on_the_results": {"notes": ["No lower state came from starting with parallel or opposed spins."]}, "run_times": {"relaxation_and_ground_state": ["The learned potential PET-MAD, first guess at the structure, which DFT may not use (16 atoms): 10 s on 4 vCPUs (AMD EPYC).", "r²SCAN single point, 3 runs (16 atoms): from 22 s (140 k-points, light settings) to 33 s (160 k-points, light settings) on 4 vCPUs (Intel Xeon), summing to 84 s.", "r²SCAN single point, 9 runs: from 12 s (16 atoms, 140 k-points, spin-polarised, light settings) to 50 s (32 atoms, 80 k-points, spin-polarised, light settings) on 16 vCPUs (Intel Xeon), summing to 3.8 min.", "r²SCAN relaxation (16 atoms, 168 k-points, 6 steps): 25 s on 16 vCPUs (Intel Xeon).", "r²SCAN single point with band energies (16 atoms, 180 k-points, bands at 170 k-points): 36 s on 16 vCPUs (Intel Xeon).", "Together these used 83 vCPU-minutes."]}}